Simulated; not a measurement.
{"formula": "La2GeI2", "space_group": "R-3m", "property": "point defect", "of": {"defect": "B on Ge's site"}, "method": {"name": "DD-RSH-CAM supercell at one k-point, with the atoms held where r²SCAN+rVV10 left them after a search in PBEsol, and corrected for its size", "program": "VASP 6.6.1, with our DFT code for the band gap and the permittivities, and pydefect 0.10.1 for the correction", "known_error": "Four deep acceptors' levels were 0.4 to 1.2 eV deeper than measured."}, "notes": ["Charges from +1 to −1 were calculated, in a supercell of 50 atoms whose images lie 11.8 Å apart. There, at one mean-value k-point, away from Γ, VASP relaxed eight defect structures with PBEsol, and then, with r²SCAN+rVV10, the best at each charge that the defect held. A relaxation stops, often at its first step in the second functional, once it is predicted to gain under 4 meV more in the first or 8 meV in the second, and that gain is counted. One that runs out of steps may have up to 50 meV left. The size correction (after Kumagai and Oba) uses a static permittivity of 7 to 35 by axis.", "Only the nearest neighbours are listed, so longer bonds may be left out."], "caution": "Some of these results are doubtful; see the notes after them.", "values": {"host_band_gap_eV": 0.67, "stable_charges": [0, -1], "transition_levels": [{"charges": "0/-1", "above_valence_band_eV": 0.65, "below_conduction_band_eV": 0.02}]}, "structure": {"cell": {"a": 4.47, "c": 32.493}, "sites": [["La", "6c", 0, 0, 0.3851], ["Ge", "3a", 0, 0, 0], ["I", "6c", 0, 0, 0.2183]], "relaxed_in": "r²SCAN+rVV10", "starting_structure": "a measured one from the Crystallography Open Database"}, "ground_state": {"method": "r²SCAN+rVV10", "program": "our DFT code", "energy_above_hull_meV_per_atom": 0, "magnetic_order": "none"}, "notes_on_the_results": {"notes": ["VASP then ran DD-RSH-CAM on three of the defect's structures and on the perfect cell, with the atoms held. Those are the states that were stable in r²SCAN or might become so, and the hybrid hasn't tested any other charge. The valence-band top is the perfect cell's highest level, moved by r²SCAN's step from its k-point to the true top, and the gap of 0.7 eV is DD-RSH-CAM's by our DFT code. These values leave out spin–orbit coupling, which narrows the ground state's gap by 0.08 eV. DD-RSH-CAM's share of exact exchange falls from 100% at short range to 9% at long range, which is the inverse of the crystal's electronic permittivity, and is half way between at 0.4 Å.", "As the Fermi level rises through the gap, the defect's charge goes from 0 to −1. (0/−1) lies 0.65 eV above the valence-band top and 0.02 eV below the conduction-band bottom. No positive state was found to be stable in the gap.", "Counting from the valence-band top, the study from r²SCAN+rVV10's energies, in HSE06's gap of 0.7 eV, has (0/−1) at 0.65 eV. That puts (0/−1) 0.05 eV below HSE06's conduction-band bottom.", "At a charge of −1, it has 6 La at 2.88 to 2.92 Å, where Ge had 6 La at 3.08 Å. At a charge of 0, with one unpaired electron and 50% of the atoms' spin on one B, it has 6 La at 2.80 to 3.02 Å, where Ge had 6 La at 3.08 Å.", "Much of the conduction-band bottom lies on La, whose 4f levels r²SCAN+rVV10 misplaces, so the defect's levels are less sure than usual. Not every starting structure settled in the search for a distortion that traps a hole at a charge of −1, so a lower state at a charge of 0 may have been missed.", "The level (0/−1) lies so near the conduction-band bottom that the charge −1 may not be stable.", "The remaining notes are on the crystal's structure and ground state.", "At its size, the gap in r²SCAN+rVV10 is typically 20 to 40% too narrow, by our tests, and can be under half the real one."]}, "run_times": {"this_property": ["Our DFT code, r²SCAN DFPT permittivity and Born charges with their ground state (5 atoms, 338 k-points, further k-points of its own for the field's response): 34 s on 16 vCPUs (AMD EPYC).", "Our DFT code, RPA@r²SCAN dielectric matrix at one q-point with its ground state (5 atoms, 4 k-points, 782 empty bands, 150 eV screening cutoff): 4 s on 16 vCPUs (AMD EPYC).", "Our DFT code, DD-RSH-CAM single point (5 atoms, 100 k-points): 38 s on 16 vCPUs (Intel Xeon).", "Our DFT code, DD-RSH-CAM's screened stand-in single point with band energies (5 atoms, 100 k-points, bands at 3 k-points): 2.0 min on 16 vCPUs (Intel Xeon).", "Our DFT code, r²SCAN single point, 2 runs (5 atoms): 6 s (50 k-points) and 8 s (338 k-points) on 4 vCPUs (AMD EPYC).", "Our DFT code, r²SCAN single point with band energies, 2 runs (5 atoms, 121 k-points): 9 s (bands at 95 k-points) and 9 s (bands at 34 k-points) on 4 vCPUs (AMD EPYC).", "Our DFT code, HSE06 single point with band energies (5 atoms, 100 k-points, bands at 3 k-points): 80 s on 16 vCPUs (Intel Xeon).", "Our DFT code, r²SCAN single point with band energies (5 atoms, 98 k-points, bands at 4 k-points): 9 s on 4 vCPUs (Intel Xeon).", "Our DFT code, r²SCAN DFPT Γ-point phonons, permittivity and Born charges with their ground state (5 atoms, 338 k-points, further k-points of its own for the field's response): 88 s on 16 vCPUs (Intel Xeon).", "pydefect, finite-size charge corrections, 11 runs: 2 to 3 s each on 4 vCPUs, summing to 24 s.", "Its runs, timed or not, include those on the perfect crystal, and the semilocal search for the defect's structures."]}}